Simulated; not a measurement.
{"formula": "C17H14O3S", "space_group": "P-1", "property": "Bader charges", "method": {"name": "r²SCAN+rVV10, with Bader's analysis of the density", "program": "our DFT code", "known_error": "In our tests on over 100 crystals, our DFT code's and VASP's mean charges of an element differed by 0.01 e in the median, and by about 0.3 e at most, in perchlorates, where our DFT code's match a calculation with all the electrons."}, "notes": ["Sites are numbered by element in the order of the structure's list, and are given only where an element's atoms differ by 0.05 e or more.", "A Bader charge is not an oxidation state: in a salt it's usually smaller, and in an alloy it also counts how the atoms share the space.", "Our own script averages the atoms' charges, and gives any maximum of the density on a bond between two like atoms of a non-metal or metalloid to those atoms.", "The remaining notes are on the crystal's structure and ground state.", "In a crystal of molecules, the gap in r²SCAN+rVV10 was typically 35 to 45% narrower than by G₀W₀ in our tests."], "structure": {"cell": {"a": 8.663, "b": 9.281, "c": 9.649, "alpha": 69.52, "beta": 71.73, "gamma": 82.59}, "sites": [["C", "2i", 0.0226, 0.325, 0.2102], ["C", "2i", 0.0595, 0.2816, 0.4699], ["C", "2i", 0.0719, 0.3074, 0.0658], ["C", "2i", 0.1161, 0.2643, 0.313], ["C", "2i", 0.2039, 0.8365, 0.0778], ["C", "2i", 0.2169, 0.228, 0.0238], ["C", "2i", 0.2261, 0.9094, 0.9229], ["C", "2i", 0.2522, 0.6808, 0.1296], ["C", "2i", 0.2625, 0.187, 0.2667], ["C", "2i", 0.2959, 0.8351, 0.8117], ["C", "2i", 0.3139, 0.1675, 0.1228], ["C", "2i", 0.3196, 0.6028, 0.0266], ["C", "2i", 0.3144, 0.9083, 0.6525], ["C", "2i", 0.344, 0.677, 0.8663], ["C", "2i", 0.3805, 0.8291, 0.5503], ["C", "2i", 0.4136, 0.5999, 0.7573], ["C", "2i", 0.4321, 0.6744, 0.6027], ["H", "2i", -0.0001, 0.3555, 0.9858], ["H", "2i", 0.0037, 0.1752, 0.5568], ["H", "2i", 0.0318, 0.626, 0.5264], ["H", "2i", 0.0894, 0.612, 0.7565], ["H", "2i", 0.1596, 0.3046, 0.5048], ["H", "2i", 0.1467, 0.8977, 0.1585], ["H", "2i", 0.2335, 0.6226, 0.2523], ["H", "2i", 0.2755, 0.0275, 0.6126], ["H", "2i", 0.3392, 0.1439, 0.3431], ["H", "2i", 0.3536, 0.4822, 0.0672], ["H", "2i", 0.3954, 0.8847, 0.428], ["H", "2i", 0.4274, 0.1074, 0.0876], ["H", "2i", 0.4518, 0.4804, 0.7985], ["H", "2i", 0.4862, 0.6151, 0.5194], ["O", "2i", 0.1676, 0.0602, 0.8692], ["O", "2i", 0.2137, 0.3288, 0.7363], ["O", "2i", 0.4439, 0.1575, 0.805], ["S", "2i", 0.2754, 0.2031, 0.8429]], "relaxed_in": "r²SCAN+rVV10", "starting_structure": "a measured one from the Crystallography Open Database"}, "values": {"mean_charges_e": {"C": -0.01, "H": 0.07, "O": -1.33, "S": 3.2}, "charges_of_unlike_sites_e": {"C1": -0.02, "C2": -0.02, "C3": -0.02, "C4": -0.01, "C5": 0.02, "C6": -0.22, "C7": 0.41, "C8": -0.02, "C9": -0.03, "C10": 0.0, "C11": -0.02, "C12": -0.04, "C13": -0.04, "C14": -0.02, "C15": -0.04, "C16": -0.04, "C17": -0.04, "H1": 0.1, "H2": 0.03, "H3": 0.03, "H4": 0.08, "H5": 0.05, "H6": 0.08, "H7": 0.06, "H8": 0.06, "H9": 0.06, "H10": 0.07, "H11": 0.08, "H12": 0.11, "H13": 0.06, "H14": 0.06, "O1": -1.24, "O2": -1.37, "O3": -1.37}, "mean_basin_volumes_Å3": {"C": 10.7, "H": 6.5, "O": 17.1, "S": 5.6}}, "ground_state": {"method": "r²SCAN+rVV10", "program": "our DFT code", "energy_above_hull_meV_per_atom": 199, "magnetic_order": "none"}, "notes_on_the_results": {"notes": ["The basins leave out 4% of the cell, where the density is under 0.001 electrons per bohr³."]}, "run_times": {"this_property": ["Our DFT code, r²SCAN+rVV10 single point with Bader charges (70 atoms, 64 k-points): 57 s on 16 vCPUs (Intel Xeon)."]}}